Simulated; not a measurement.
{"formula": "Cs2HgNp3S8", "space_group": "R3m", "property": "band gap", "method": {"name": "HSE06, without phonons or spin–orbit coupling", "program": "The DFT code, with its own PAW data", "known_error": "We have no test on such magnets, and in our tests on four magnetic dioxides of actinides HSE06 missed the measured gap by 0.3 eV on average."}, "notes": ["HSE06 with spin–orbit coupling isn't set up here for magnets.", "Spin–orbit coupling, which is left out, splits a partly filled f shell, and may change this gap markedly.", "The remaining notes are on the crystal's structure and ground state.", "A partly filled 5f shell has several states in r²SCAN, and a calculation can end in one that is up to 0.1 eV per atom above the lowest, with another gap and another ranking of the magnetic orders.", "The ground state's moments on neptunium are the spins alone, without the orbital moments that spin–orbit coupling brings. The real moments on neptunium, and their order, may be quite different, or they may vanish.", "r²SCAN puts the filled 5f levels of neptunium too high and the empty ones too low, which can close a gap, and then makes its magnetic order unreliable.", "r²SCAN+rVV10 can give a metal moments that are too large, or that the real one lacks, and can choose the wrong order."], "caution": "The crystal's structure or ground state is in some doubt; see the notes after the results.", "structure": {"cell": {"a": 7.938, "c": 25.405}, "sites": [["Cs", "3a", 0, 0, 0], ["Cs", "3a", 0, 0, 0.3567], ["Hg", "3a", 0, 0, 0.6387], ["Np", "9b", 0.1658, 0.8342, 0.8341], ["S", "3a", 0, 0, 0.2231], ["S", "3a", 0, 0, 0.7782], ["S", "9b", 0.1528, 0.8472, 0.1129], ["S", "9b", 0.1786, 0.8214, 0.555]], "relaxed_in": "r²SCAN+rVV10", "starting_structure": "a calculated one from the Alexandria database"}, "values": {"band_gap_eV": 0.84, "gap_type": null, "least_direct_gap_eV": null, "band_gap_with_spin_orbit_eV": null}, "ground_state": {"method": "r²SCAN+rVV10", "program": "dft", "energy_above_hull_meV_per_atom": 186, "band_gap_eV": 0.0, "band_gap_with_spin_orbit_eV": 0.0, "magnetic_order": "ferromagnetic", "kind_of_order_is_decided_in_this_method": false}, "notes_on_the_results": {"notes": ["By itself the majority spin has a gap of 0.84 eV, and the minority spin one of 2.70.", "The band edges were sought over the whole zone, but the least direct gap wasn't.", "HSE06's state is the lowest that the DFT code found in a search among other orbitals, spin states and valences, in the ground state's cell and magnetic order.", "It lies 20 meV per atom below the state that HSE06 reaches without a search, which has no gap.", "Atoms of Np whose moments are alike in size in r²SCAN+rVV10, at about 2.56 μB, have from 2.65 to 2.96 μB in it.", "Its electrons have less symmetry than the structure, which wasn't relaxed in that state.", "A distortion would probably widen the gap.", "The search can miss a lower state, and doesn't try orders of the charges or orbitals that need a larger cell.", "The gap is from a k-mesh of 50 points, and changes by under 1% on one of 147.", "The structure was relaxed as a metal's, since r²SCAN+rVV10 leaves it no gap.", "The remaining notes are on the crystal's structure and ground state.", "The magnetic order is undecided, since the lowest states are too close to rank with confidence."]}, "run_times": {"this_property": ["HSE06 single point (14 atoms, 50 k-points, spin-polarised): 2.5 min on 16 vCPUs (Intel Xeon).", "HSE06 search for a lower state of the electrons (14 atoms, 50 k-points, spin-polarised): 23 min on 16 vCPUs (Intel Xeon).", "HSE06 single point with a search for the band edges (14 atoms, 50 k-points, spin-polarised): 76 s on 16 vCPUs (Intel Xeon).", "HSE06 single point with a search for the band edges, on a denser k-mesh (14 atoms, 147 k-points, spin-polarised): 7.8 min on 16 vCPUs (Intel Xeon).", "Together these used 9.2 vCPU-hours."]}}